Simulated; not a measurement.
{"property": "capture of carriers at a defect's level", "host": "α-quartz SiO₂", "formula": "SiO2", "space_group": "P3_221", "defect": "an interstitial Au", "symbol": "Au_i", "level": "(0/-1)", "method": "Every value is calculated by DFT, and not measured, in our plane-wave PAW DFT code. Each is under its method's name: the screened hybrid HSE06; DD-r²SCAN, which is r²SCAN with a share of 1/ε∞ = 0.417 of unscreened exact exchange; the middle-range hybrid HISS; or plain r²SCAN, whose gap is too narrow. The cell has 144 sites, on r²SCAN's lattice, with one mean-value k-point and smooth cutoffs centred on 510 eV (HSE06 and HISS) and 540 eV (DD-r²SCAN and r²SCAN). Each charge's start came from a search of many sites, shapes and spins in r²SCAN and HSE06. HSE06 relaxed those starts. To find two states that a downhill path joins, one charge's structure is then given the other charge and relaxed. Each method relaxed both states at those spins, and followed each along the line through the minima, with closed shells kept unpolarised. Lower electronic states were searched for at both minima's structures, and not at the other points. The points take a looser SCF tolerance than the default, which moved a test's energy by under 0.2 meV. Where the carrier leaves its orbital on the defect, the difference of the two curves is extended as a straight line. Levels have Kumagai and Oba's correction (Phys. Rev. B 89, 195205), and count from that method's own band edges. The ions beyond the cell are added, as a second vibration that a point charge displaces, to the relaxation energies, Huang–Rhys factors, light, barriers and cross-sections. Cross-sections follow Alkauskas, Yan and Van de Walle (Phys. Rev. B 90, 075202), on each method's anharmonic curves. All take HSE06's electron–phonon coupling with the bands within 26 meV of the edge, uncorrected for the cell's charge, and a point charge's Sommerfeld factor at HSE06's harmonic mean mass. That analysis is by our own code. There is no spin–orbit coupling, dispersion term, vibrational entropy or narrowing of the gap by vibrations.", "lab_check": {"result": "This kind missed most of the marks that were set before it was compared with measurements. Only its levels passed. The figures are HSE06's, mostly for Si, Ge and GaN, and no gate oxide or silicon nitride was checked.", "levels": "Passed in HSE06 and DD-r²SCAN, and missed in the other two. 55 of 57 were found, and missed by 0.13 eV on average (10% of the gap), and by up to 0.67. DD-r²SCAN's missed by 0.13, HISS's by 0.18 and r²SCAN's by 0.28. Differences within a host missed by 0.14 eV, which is 90% of their mean size, though those over 0.2 eV had the right sign in 93% of pairs. The only three in oxides (Ga₂O₃ and ZnO) were all about 0.4 eV too shallow (34 to 71% of their depth). HSE06's gaps of GaN and AlN are 8% too narrow, and the other hybrids' 5 to 16% too wide. Oxides' gaps may be further off.", "relaxation_energies": "Missed. 20 were too large by 0.17 eV on average (53% of the measured mean), as an offset and not a factor, and the other hybrids' were larger still. In GaN about 0.07 eV of that comes from how the measured ones are defined. Changes within a host were good to 28%, and those over 0.1 eV had the right sign in 96% of pairs. Ten phonon energies were 37% too low, largely as they leave out the ions beyond the cell.", "light": "Missed. All 16 energies were too low, by 0.45 eV on average (17%; DD-r²SCAN's missed by 12% and HISS's by 11%) and by up to 1.3 in ZnO, though changes over 0.2 eV within a host all had the right sign. Ten widths in GaN were within 11% on average, but their order was unreliable.", "cross_sections": "Missed badly. 30 of 44 got a value. The 16 that release under three times their relaxation energy were off by a median factor of 10, and by up to 10⁵. The other 14 were off by a median factor of about 6,000, and by up to 10¹⁰ or more, nearly all too low, as were all 7 at attractive centres.", "barriers": "Missed. The cross-sections' own had a value for only 11, which missed by 0.02 eV on average, or as much as their size. Of the 16 classical barriers on the curves, 8 were under 0.1 eV, and the rest were 0.12 to 2.3 eV. So a high barrier or a small cross-section here doesn't show that the real capture is slow."}, "known_error": "A random sample, of 69 levels of 25 defects, was repeated in HSE06 in a cell about twice as large, at one k-point. In gaps over 2 eV the levels moved by 0.3% of the gap on average, the relaxation energies by 1.5% of their mean and the barriers by 5% of theirs. In narrower gaps those were 1.3%, 7% and 27%, the last mostly in a few cases. Cross-sections typically moved under twofold, but at worst by over 10⁵ (in Ge). By the later, fuller set of those repeats, about one in nine distances between the minima, and one in seven Huang–Rhys factors, moved by 10% or more. Searching 26 crossings in all coordinates changed their barriers by about 20% of their mean, and lowered 5 by over 0.1 eV. In a small cell, VASP's HSE06 repeated 172 sums of the two relaxation energies to 0.3% of their mean in the wider gaps, and to 0.5% in the narrower. In one more it ended in another electronic state, and was 55% higher. A barrier that rests on an extended curve is rough. Searching 47 defects again, with three times the random moves, found a state that was over 0.1 eV lower at 5 of their 154 stable charges (3%), all in oxides.", "definitions": "Q is the mass-weighted distance along the straight line from the higher charge's minimum (x = 0) to the lower's (x = 1). A charge's relaxation energy is its energy at the other's structure above its own minimum. Its phonon energy is from the cell's curvature along Q about that minimum, and its Huang–Rhys factor counts the phonons in its relaxation. A barrier on the curves is the least classical energy at which the two states meet, with the carrier at its band's edge. Tunnelling or a crossing off the line can make a real activation energy far lower, and a repulsive centre's field adds to it. Marcus's is (released − λ)²/4λ, for the mean relaxation energy λ, where the two are within twofold. A capture is inverted if it releases more than the final charge's relaxation energy. Light's energies are vertical ones, between the level and that band's edge. They're given where they lie in the gap and both charges keep the carrier on the defect, and don't show that it glows. A width is at half height, for a Gaussian. It takes one vibration along the line for all those in the cell, and so is narrower than they would give wherever soft and stiff ones both take part. A cross-section is for direct capture by many phonons alone, into one final structure, and is the coefficient over √(3kT/m), with the density-of-states mass. It leaves out capture through excited or hydrogen-like states, other vibrations, Auger capture and light, so a real one can be far larger. The carrier is taken to be in its band, though many oxides trap holes by themselves. A host's atom between the sites, with an empty site beside it, has sometimes just swung aside by about 1 Å, with its bonds whole. A small v is a vacancy.", "notes_with_values_in_HSE06_unless_they_name_another_method": ["Some of these results are doubtful; see the notes after them."], "band_gap_eV": {"HSE06": 7.82, "DD-r²SCAN": 10.58, "HISS": 8.97, "r²SCAN": 6.61}, "level_above_valence_band_eV": {"HSE06": 4.9, "DD-r²SCAN": 6.73, "HISS": 5.69, "r²SCAN": 3.95}, "distance_between_the_minima_u½Å": {"HSE06": 2.8, "DD-r²SCAN": 3.36, "HISS": 3.28, "r²SCAN": 2.56}, "longest_move_of_an_atom_Å": {"HSE06": 0.25, "DD-r²SCAN": 0.26, "HISS": 0.26, "r²SCAN": 0.23}, "part_of_each_relaxation_energy_from_ions_beyond_the_cell_eV": 0.33, "states": [{"charge": 0, "net_spin_μB": 1, "structure_in_HSE06": "One Au lies between the sites, with 5 O at 2.33 to 3.00 Å and 2 Si at 2.42 to 2.93 Å.", "relaxation_energy_eV": {"HSE06": 1.22, "DD-r²SCAN": 1.32, "HISS": 1.32, "r²SCAN": 1.15}, "phonon_energy_meV": {"HSE06": 30, "DD-r²SCAN": 26, "HISS": 27, "r²SCAN": 32}, "Huang_Rhys_factor": {"HSE06": 32.0, "DD-r²SCAN": 40.0, "HISS": 40.0, "r²SCAN": 28.0}}, {"charge": -1, "net_spin_μB": 0, "structure_in_HSE06": "One Au lies between the sites, with 2 Si at 2.28 to 2.89 Å and 4 O at 2.38 to 2.77 Å.", "relaxation_energy_eV": {"HSE06": 1.37, "DD-r²SCAN": 1.51, "HISS": 1.52, "r²SCAN": 1.27}, "phonon_energy_meV": {"HSE06": 34, "DD-r²SCAN": 31, "HISS": 32, "r²SCAN": 35}, "Huang_Rhys_factor": {"HSE06": 33.0, "DD-r²SCAN": 41.0, "HISS": 40.0, "r²SCAN": 29.0}}], "electron_capture": {"reaction": "Au_i(0) + e⁻ → Au_i(-1)", "centre": "neutral", "energy_released_eV": {"HSE06": 2.93, "DD-r²SCAN": 3.85, "HISS": 3.28, "r²SCAN": 2.66}, "Marcus's_barrier_eV": {"HSE06": 0.51, "DD-r²SCAN": 1.05, "HISS": 0.61, "r²SCAN": 0.43}, "emitted_light_eV": {"HSE06": 1.56, "DD-r²SCAN": 2.34, "HISS": 1.76, "r²SCAN": 1.38}, "its_width_at_0_K_eV": {"HSE06": 0.65, "DD-r²SCAN": 0.65, "HISS": 0.65, "r²SCAN": 0.64}, "absorbed_light_that_frees_the_carrier_eV": {"HSE06": 4.15, "DD-r²SCAN": 5.18, "HISS": 4.6, "r²SCAN": 3.8}, "direct_multiphonon_cross_section_at_300_K_cm²": {"HSE06": 1.2e-17, "DD-r²SCAN": 3.1e-21, "HISS": 3.5e-18, "r²SCAN": 4.1e-17}, "its_range_among_the_hybrids_in_decades": 3.6, "in_HSE06": {"coupling_eV_per_u½Å": 0.085, "coupling_taken_at": "Au_i(-1)", "Sommerfeld_factor_at_300_K": 1.0, "coefficient_at_300_K_cm³_per_s": 2e-10, "cross_section_cm²": {"150 K": 4e-18, "450 K": 4e-17}, "its_activation_energy_near_300_K_eV": 0.06}}, "hole_capture": {"reaction": "Au_i(-1) + h⁺ → Au_i(0)", "centre": "attractive", "energy_released_eV": {"HSE06": 4.9, "DD-r²SCAN": 6.73, "HISS": 5.69, "r²SCAN": 3.95}, "barrier_on_the_curves_eV": {"HSE06": "over 2.5", "DD-r²SCAN": "over 2.5", "HISS": "over 2.5"}, "Marcus's_barrier_eV": {"HSE06": "over 2.5", "DD-r²SCAN": "over 2.5", "HISS": "over 2.5", "r²SCAN": 1.55}, "emitted_light_eV": {"HSE06": 3.67, "DD-r²SCAN": 5.4, "HISS": 4.37, "r²SCAN": 2.8}, "its_width_at_0_K_eV": {"HSE06": 0.61, "DD-r²SCAN": 0.61, "HISS": 0.61, "r²SCAN": 0.6}, "absorbed_light_that_frees_the_carrier_eV": {"HSE06": 6.27, "DD-r²SCAN": 8.24, "HISS": 7.21, "r²SCAN": 5.22}, "doubts_on_the_cross_section": "In HSE06 the capture releases over three times its relaxation energy, where one vibration gives far too little, and other routes usually take over. An attractive centre often captures much faster through its hydrogen-like states.", "direct_multiphonon_cross_section_at_300_K_cm²": {"HSE06": "under 1e-24", "DD-r²SCAN": "under 1e-24", "HISS": "under 1e-24", "r²SCAN": "under 1e-24"}, "in_HSE06": {"coupling_eV_per_u½Å": 0.0071, "coupling_taken_at": "Au_i(0)", "Sommerfeld_factor_at_300_K": 63.0}}, "agreement_between_methods": {"the_level_lies": {"in the gap's upper half": "HSE06, DD-r²SCAN, HISS and r²SCAN"}, "the_lower_barrier_on_the_curves_is": {"the electron's": "HSE06, DD-r²SCAN, HISS and r²SCAN"}, "the_electron's_capture_is": {"inverted": "HSE06, DD-r²SCAN, HISS and r²SCAN"}, "the_hole's_capture_is": {"inverted": "HSE06, DD-r²SCAN, HISS and r²SCAN"}, "range_of_λ_among_the_hybrids_as_percent_of_its_mean": 9}, "atoms_in_HSE06": {"orbital_that_takes_the_carrier": "By Löwdin's projections at x = 0.5 and one k-point, which can make like atoms differ, it has 51% on Au1 (mostly s), 12% on O3 (mostly p), 12% on O2 (mostly p) and 10% on Si1 (mostly p), and 0% on the half of the atoms that is furthest from the defect.", "bonds_and_near_distances_that_change_most_Å_from_0_to_-1": ["O2–Au1 2.513 → 2.739", "Si1–Au1 2.419 → 2.282", "Si1–O2 1.707 → 1.769", "O1–Au1 2.326 → 2.384", "O3–Si1 1.702 → 1.759", "Si1–O4 1.628 → 1.667"], "columns": "atom | place at x = 0, in Å from the defect's middle | move to x = 1, in Å | moments at x = 0 and 1, in μB | Bader charges likewise", "nearest_atoms": ["Au1 | 0.00 0.00 0.00 | 0.01 0.03 0.08 | 0.42 0.00 | -0.04 -0.63", "O1 | 2.13 -0.80 -0.48 | 0.04 0.01 0.00 | 0.04 0.00 | -1.64 -1.66", "Si1 | -2.38 0.34 0.28 | 0.13 -0.01 -0.01 | 0.09 0.00 | 3.24 3.18", "O2 | -1.90 1.21 -1.11 | -0.16 0.04 -0.13 | 0.14 0.00 | -1.61 -1.66", "O3 | -1.88 -0.42 1.72 | -0.21 -0.08 0.09 | 0.14 0.00 | -1.61 -1.66", "O4 | -3.32 1.49 0.95 | 0.10 0.03 -0.03 | 0.00 0.00 | -1.67 -1.67"]}, "curves_in_HSE06": {"columns": "x | Q in u½Å | the cell's energy in eV above its own minimum, of Au_i(0) | of Au_i(-1). Brackets mark a point that the curve leaves out, as one charge's electrons are changing their state there or before it, and a dash one that wasn't obtained.", "points": ["-1.75 | -4.90 | 2.588 | (5.857)", "-1.28 | -3.59 | 1.400 | (4.462)", "-0.84 | -2.35 | 0.598 | 3.150", "-0.40 | -1.12 | 0.137 | 1.948", "0.00 | 0.00 | 0.000 | 1.038", "0.25 | 0.70 | 0.054 | 0.597", "0.50 | 1.40 | 0.219 | 0.271", "0.75 | 2.10 | 0.497 | 0.069", "1.00 | 2.80 | 0.890 | 0.000", "1.36 | 3.80 | 1.658 | 0.145", "1.73 | 4.84 | 2.696 | 0.602", "2.11 | 5.90 | 4.011 | 1.397", "2.51 | 7.03 | 5.649 | 2.592"]}, "host_crystal": {"primitive_cell_Å": ["4.9192 0.0000 0.0000", "-2.4596 4.2602 0.0000", "0.0000 0.0000 5.4160"], "supercell_matrix": [[-2, 1, 0], [-2, -3, 0], [2, 1, 2]], "nearest_image_Å": 13, "means_over_directions_in_r²SCAN": {"optical_permittivity": 2.4, "static_permittivity": 4.5, "mean_longitudinal_optical_phonon_meV": 124}, "masses_of_one_band_and_valley_in_HSE06": {"electron": {"density_of_states": 0.49, "harmonic_mean": 0.49}, "hole": {"density_of_states": 4.2, "harmonic_mean": 3.0}}}, "notes_on_the_results": {"notes_with_values_in_HSE06_unless_they_name_another_method": ["Au_i(0) is never the lowest charge (a negative U), by at least 0.39 eV: +1 and -1 are equal at 4.76 eV from the valence band's edge.", "This Au_i(-1) lies 0.52 eV above the lowest that was found at that charge, and so is metastable. The level between the two charges' lowest states is at 4.38 eV from the valence band's edge.", "A level that involves a strongly relaxed state can depend on the cell. "]}, "run_times": ["HSE06 relaxation and search for lower electronic states in our DFT code, 4 runs (145 atoms): 16 to 28 s each on one H200.", "HSE06 in our DFT code: both charges' relaxations, the points of both curves, and the searches for lower electronic states (145 atoms): 112 s on one H200.", "HSE06 relaxation of the perfect supercell, and band edges in the primitive cell, in our DFT code (144 atoms): 15 s on one H200.", "HSE06 electron–phonon couplings with the band edges in our DFT code (145 atoms): 107 s on one H100.", "DD-r²SCAN in our DFT code: both charges' relaxations, the points of both curves, and the searches for lower electronic states (145 atoms): 209 s on one H200.", "DD-r²SCAN relaxation of the perfect supercell, and band edges in the primitive cell, in our DFT code (144 atoms): 14 s on one H200.", "HISS in our DFT code: both charges' relaxations, the points of both curves, and the searches for lower electronic states (145 atoms): 167 s on one H200.", "HISS relaxation of the perfect supercell, and band edges in the primitive cell, in our DFT code (144 atoms): 24 s on one H200.", "r²SCAN in our DFT code: both charges' relaxations, the points of both curves, and the searches for lower electronic states (145 atoms): 366 s on 32 vCPUs (AMD EPYC).", "r²SCAN relaxation of the perfect supercell, and band edges in the primitive cell, in our DFT code (144 atoms): 10 s on 32 vCPUs (AMD EPYC)."]}